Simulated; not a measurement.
{"material": "amorphous SiO₂/largely crystalline HfO₂ with an oxide layer of 50% B and 50% Sc, at 10.9×10¹⁴ cations/cm²", "family": "thinner and thicker dipole layers between amorphous silica and largely crystalline hafnia", "design": {"dopant": "Sc", "codopant": "B", "share": 50, "cations": 12}, "added_cations_1e14_per_cm2": {"B": 5.44, "Sc": 5.44}, "method": "Learned potentials made this structure. NEP89 quenched the two films, and PET-MAD relaxed them, and then, with every mass set to 25 u, melted the middle of the stack at 5000 K, held it at 3200 K for 4.5 ps, cooled it to 1400 K in 9 ps and then to 100 K, and relaxed it. r²SCAN at 500 eV (PAW, Γ point, dipole correction) then relaxed it for up to 12 steps, towards 0.12 eV/Å. Atoms tagged 0 stayed where the potentials put them, and those tagged 2 moved as one body. The undoped stacks' and crystalline oxides' values were calculated beforehand in the DFT code, with the same PAW files. A threshold shift is the vacuum step of a blank, which is the same stack with a layer of HfO₂, less this stack's. The blank's layer has as many cations as this one. What HSE06 adds to the blank is taken from a blank with eight. No cell was tested for whether bonds still join the silica to the hafnia.", "check_against_measurements": "At this dose the method failed its check. With La, Al and Y, mean shifts from the blank were 0.37 V off, where predicting no shift gives 0.29, though the three came out in the measured order. From the stack with no layer, which wasn't the check's zero, they were 0.20 V off. The measured values were interpolated or scaled from other doses, and the other elements and quantities are unchecked at this one. No measured shift was compared for B. Measured with Sc alone, in other stacks: −0.05 V for a whole film of its oxide, with fixed charge taken out (Adachi et al., ECS Transactions 11(4), 157, 2007).", "limits": "There is no silicon channel, gate metal or fixed charge, and the layer was put at the interface by hand. The potentials have no explicit long-range electrostatics. PET-MAD's energies favour large dipoles more than r²SCAN's do, so it probably exaggerates differences between layers. The slab's free faces can set its gap. The melt's height is fixed by an assumed volume for each oxide, which the added thickness mostly repeats.", "note": "This is one small glass. Its step scatters from glass to glass by 0.6 to 1.2 V, depending on the layer, so only the mean of many is a prediction. A state's shares are as the DFT code divides it among the atoms, and another division would give other shares.", "zero_of_the_shifts": "The blank only adds HfO₂ to HfO₂, which should shift nothing, yet its vacuum step lies 0.41 ± 0.05 V from that of the stack with no layer, for an unknown cause. So the zero of these shifts is unsure by about that much, and those from the blank were mostly more negative than the measured ones. This layer's mean shift is negative from the blank and positive from the stack with no layer, so the calculation doesn't show which way it moves a threshold.", "threshold_shift_of_all_cells_V": {"mean": -0.246, "standard_error": 0.081, "cells": 127, "mean_from_the_stack_with_no_layer": 0.161}, "r2SCAN": {"vacuum_step_hafnia_less_silica_eV": -0.614, "slab_gap_eV": 4.029, "highest_filled_state_shares": {"O": 0.94, "Si": 0.0, "Hf": 0.03, "B": 0.01, "Sc": 0.01}, "lowest_empty_state_shares": {"O": 0.6, "Si": 0.37, "Hf": 0.0, "B": 0.0, "Sc": 0.03}, "threshold_shift_V": -1.309, "largest_force_left_eV_per_angstrom": 0.11, "dopants": {"B": {"effective_coordination_number": 3.11, "oxygen_bond_angstrom": 1.389, "share_of_its_oxygens_on_Si": 0.26, "share_of_its_oxygens_on_Hf": 0.63}, "Sc": {"effective_coordination_number": 4.8, "oxygen_bond_angstrom": 2.077, "share_of_its_oxygens_on_Si": 0.36, "share_of_its_oxygens_on_Hf": 0.64}}, "Si_O_Si_bridges": 40, "oxygens_on_one_Si": 15, "O_O_bonds": 0}, "structure_from_the_learned_potentials": {"cell_angstrom": [10.5, 10.5, 30.0], "elements": "O O O O O O Si O Si Si Si O O O O O Si Si Si O O O O O O Si Si Si O O O Si O O O O Si O O O O Si O O O O Si Si O O Si Si O O Si O O O O O Si Si Si Si O O O Si O O O Si O O Hf O O Hf Hf Hf O O O Hf O O O O Hf O O O Hf O O Hf O O O O Hf O Hf O O Hf O O O O O O Hf Hf Hf O Hf Hf O O O Hf Hf O Hf O O O Hf O Hf O O O O O O O O Hf Hf O O Hf B O B B O Sc O B O O O O O B O O Sc O O Sc O B Sc O Sc O O Sc O O", "tags": "010001100100101110101101100111011110100001101111011100001100000110101010222211121121122122122121222111221222211122111111122211121211212121222211111111111111111111111111111111", "positions_angstrom": [[2.609, 7.785, 8.43], [2.761, 7.295, 12.48], [5.663, 5.964, 8.647], [4.306, 8.141, 6.482], [8.296, 1.01, 6.319], [8.087, 8.242, 12.194], [5.162, 6.036, 14.891], [8.242, 5.737, 7.642], [5.286, 4.387, 8.581], [9.065, 7.046, 12.776], [10.488, 8.053, 6.596], [6.395, 3.799, 7.572], [3.639, 2.809, 11.908], [2.153, 3.563, 5.862], [5.384, 3.69, 10.065], [1.319, 8.378, 10.537], [2.103, 3.338, 11.878], [8.825, 5.439, 6.156], [1.269, 7.409, 9.241], [3.838, 4.085, 7.919], [4.861, 1.127, 10.32], [2.058, 4.86, 12.359], [0.274, 1.742, 6.152], [4.358, 5.404, 13.586], [2.883, 3.2, 16.253], [6.728, 1.001, 6.649], [0.624, 3.317, 6.396], [0.902, 9.966, 14.412], [7.632, 7.19, 9.883], [8.793, 5.764, 11.85], [6.477, 1.127, 8.277], [5.765, 0.176, 9.416], [1.437, 2.42, 13.051], [9.188, 9.272, 10.028], [6.089, 2.188, 12.351], [6.797, 8.0, 7.666], [0.589, 4.301, 9.477], [1.538, 8.068, 6.078], [9.853, 0.628, 8.346], [2.889, 5.972, 6.407], [6.051, 10.086, 6.225], [1.46, 8.18, 12.15], [9.99, 1.113, 11.117], [4.785, 4.361, 5.502], [9.129, 2.252, 15.068], [2.099, 6.049, 14.749], [5.03, 2.512, 11.147], [9.733, 0.24, 9.886], [9.567, 6.902, 5.858], [1.514, 3.296, 10.374], [5.825, 1.655, 13.889], [7.835, 8.598, 10.647], [9.976, 4.324, 5.826], [4.895, 9.647, 8.547], [7.15, 6.618, 8.459], [6.222, 2.207, 5.665], [1.578, 9.574, 12.972], [1.197, 5.819, 9.525], [7.487, 4.775, 5.393], [0.604, 3.731, 7.951], [3.409, 4.463, 6.385], [5.507, 8.925, 7.228], [6.265, 3.812, 5.951], [2.828, 5.9, 13.339], [0.332, 7.263, 17.229], [0.049, 7.833, 8.248], [9.294, 3.529, 12.357], [2.859, 7.511, 6.847], [0.103, 7.47, 12.611], [9.984, 9.557, 6.247], [5.434, 2.905, 14.84], [9.77, 0.587, 6.74], [8.89, 3.738, 22.593], [1.897, 8.989, 22.6], [7.14, 10.402, 23.078], [3.64, 1.343, 24.607], [4.897, 4.104, 18.798], [1.949, 8.91, 20.544], [1.827, 3.64, 20.345], [5.392, 2.49, 24.181], [1.917, 5.241, 19.014], [7.003, 10.002, 20.805], [3.646, 9.034, 24.558], [8.94, 3.725, 20.465], [9.456, 9.16, 16.515], [1.893, 6.267, 22.79], [7.143, 6.593, 24.602], [9.258, 1.42, 17.59], [7.142, 5.152, 23.077], [1.893, 3.739, 22.596], [5.453, 1.382, 19.476], [5.395, 3.736, 22.594], [3.641, 10.402, 23.082], [4.434, 1.337, 17.11], [8.892, 8.986, 22.596], [9.048, 3.424, 16.755], [0.143, 6.593, 24.605], [5.39, 1.015, 22.793], [7.142, 1.344, 24.603], [9.615, 4.35, 10.133], [10.473, 6.15, 18.912], [3.677, 4.805, 20.967], [8.891, 2.49, 24.178], [3.643, 3.784, 24.552], [0.191, 10.1, 21.008], [1.894, 7.738, 24.182], [1.892, 1.016, 22.792], [0.141, 1.344, 24.605], [3.644, 6.591, 24.603], [3.528, 7.54, 20.537], [8.391, 5.071, 15.876], [5.879, 6.741, 19.492], [0.142, 10.403, 23.081], [3.642, 5.152, 23.076], [5.229, 3.308, 16.825], [8.916, 10.076, 19.165], [3.566, 0.901, 18.997], [3.974, 5.942, 19.295], [7.257, 5.12, 20.814], [0.079, 2.438, 20.289], [7.091, 2.829, 17.329], [5.393, 7.739, 24.178], [1.892, 2.489, 24.18], [0.141, 9.035, 24.556], [5.43, 8.635, 20.561], [2.073, 2.433, 18.402], [3.569, 9.329, 16.633], [8.892, 1.014, 22.79], [8.87, 8.682, 20.532], [5.39, 8.987, 22.593], [8.578, 0.386, 15.872], [4.958, 5.213, 16.278], [5.393, 6.264, 22.788], [7.151, 7.556, 21.185], [7.14, 9.035, 24.553], [8.488, 6.859, 19.477], [7.142, 3.786, 24.554], [3.682, 10.119, 20.933], [0.139, 3.786, 24.552], [0.142, 5.154, 23.078], [8.893, 7.739, 24.181], [8.893, 6.266, 22.79], [7.418, 2.488, 20.314], [5.37, 3.116, 20.484], [7.205, 6.484, 20.208], [3.41, 2.305, 20.532], [10.486, 8.324, 16.42], [3.924, 8.684, 17.772], [8.904, 6.795, 14.352], [2.915, 2.022, 14.6], [0.965, 8.62, 15.401], [1.822, 3.067, 17.132], [3.438, 7.392, 17.893], [4.461, 0.738, 14.126], [0.138, 4.979, 20.916], [4.693, 9.348, 18.692], [0.333, 7.705, 20.136], [9.234, 4.524, 11.475], [0.587, 3.488, 16.826], [1.857, 10.181, 18.953], [7.347, 0.913, 18.802], [1.726, 0.63, 15.137], [9.876, 10.455, 14.15], [5.213, 10.37, 15.985], [6.933, 10.406, 17.026], [7.987, 5.942, 14.945], [9.924, 1.932, 13.197], [6.716, 6.061, 14.469], [2.7, 7.454, 15.928], [6.74, 9.778, 10.377], [4.54, 7.508, 15.133], [0.066, 0.725, 19.172], [6.933, 0.649, 14.526], [9.31, 4.464, 18.625]]}, "structure_after_r2SCAN": {"cell_angstrom": [10.5, 10.5, 30.0], "elements": "O O O O O O Si O Si Si Si O O O O O Si Si Si O O O O O O Si Si Si O O O Si O O O O Si O O O O Si O O O O Si Si O O Si Si O O Si O O O O O Si Si Si Si O O O Si O O O Si O O Hf O O Hf Hf Hf O O O Hf O O O O Hf O O O Hf O O Hf O O O O Hf O Hf O O Hf O O O O O O Hf Hf Hf O Hf Hf O O O Hf Hf O Hf O O O Hf O Hf O O O O O O O O Hf Hf O O Hf B O B B O Sc O B O O O O O B O O Sc O O Sc O B Sc O Sc O O Sc O O", "tags": "010001100100101110101101100111011110100001101111011100001100000110101010222211121121122122122121222111221222211122111111122211121211212121222211111111111111111111111111111111", "positions_angstrom": [[2.609, 7.785, 8.43], [2.782, 7.48, 12.362], [5.663, 5.964, 8.647], [4.306, 8.141, 6.482], [8.296, 1.01, 6.319], [8.062, 8.29, 12.186], [5.162, 6.253, 14.737], [8.242, 5.737, 7.642], [5.286, 4.387, 8.581], [9.131, 7.163, 12.728], [10.488, 8.053, 6.596], [6.395, 3.799, 7.572], [3.622, 2.843, 11.872], [2.153, 3.563, 5.862], [5.386, 3.704, 10.052], [1.288, 8.498, 10.461], [2.113, 3.443, 11.834], [8.825, 5.439, 6.156], [1.266, 7.436, 9.239], [3.838, 4.085, 7.919], [4.772, 1.15, 10.245], [2.151, 5.002, 12.166], [0.274, 1.742, 6.152], [4.415, 5.616, 13.403], [2.828, 3.411, 16.105], [6.728, 1.001, 6.649], [0.624, 3.317, 6.396], [0.847, 10.137, 14.27], [7.604, 7.209, 9.884], [8.978, 5.898, 11.76], [6.477, 1.127, 8.277], [5.739, 0.192, 9.412], [1.398, 2.621, 13.035], [9.121, 9.311, 10.005], [6.08, 2.16, 12.238], [6.797, 8.0, 7.666], [0.576, 4.336, 9.455], [1.538, 8.068, 6.078], [9.853, 0.628, 8.346], [2.889, 5.972, 6.407], [6.051, 10.086, 6.225], [1.477, 8.373, 12.075], [10.0, 1.145, 11.094], [4.785, 4.361, 5.502], [8.997, 2.354, 14.904], [2.107, 6.15, 14.562], [4.992, 2.514, 11.09], [9.716, 0.258, 9.883], [9.567, 6.902, 5.858], [1.488, 3.326, 10.351], [5.751, 1.679, 13.771], [7.783, 8.624, 10.643], [9.976, 4.324, 5.826], [4.895, 9.647, 8.547], [7.15, 6.618, 8.459], [6.222, 2.207, 5.665], [1.603, 9.788, 12.854], [1.195, 5.85, 9.527], [7.487, 4.775, 5.393], [0.604, 3.731, 7.951], [3.409, 4.463, 6.385], [5.507, 8.925, 7.228], [6.265, 3.812, 5.951], [2.87, 6.051, 13.167], [0.314, 7.376, 16.99], [0.049, 7.833, 8.248], [9.097, 3.601, 12.256], [2.859, 7.511, 6.847], [0.13, 7.699, 12.592], [9.984, 9.557, 6.247], [5.314, 2.973, 14.643], [9.77, 0.587, 6.74], [8.845, 3.934, 22.327], [1.852, 9.185, 22.334], [7.095, 10.599, 22.813], [3.595, 1.539, 24.342], [4.85, 4.268, 18.564], [1.908, 9.066, 20.294], [1.764, 3.794, 20.113], [5.347, 2.686, 23.915], [1.871, 5.37, 18.774], [6.924, 10.202, 20.508], [3.6, 9.23, 24.293], [8.871, 3.873, 20.225], [9.375, 9.241, 16.319], [1.848, 6.463, 22.525], [7.098, 6.79, 24.337], [9.206, 1.557, 17.407], [7.097, 5.349, 22.811], [1.848, 3.935, 22.33], [5.37, 1.566, 19.203], [5.35, 3.932, 22.328], [3.596, 10.598, 22.816], [4.324, 1.468, 16.831], [8.847, 9.183, 22.331], [8.963, 3.545, 16.565], [0.098, 6.79, 24.339], [5.346, 1.212, 22.527], [7.097, 1.54, 24.337], [9.584, 4.382, 10.053], [10.425, 6.277, 18.682], [3.642, 4.973, 20.715], [8.846, 2.687, 23.912], [3.598, 3.981, 24.287], [0.168, 10.266, 20.75], [1.849, 7.934, 23.917], [1.847, 1.213, 22.526], [0.096, 1.541, 24.34], [3.599, 6.788, 24.338], [3.5, 7.704, 20.308], [8.234, 5.188, 15.756], [5.834, 6.912, 19.236], [0.097, 10.6, 22.815], [3.597, 5.349, 22.811], [5.186, 3.442, 16.633], [8.899, 10.201, 18.941], [3.491, 1.063, 18.748], [3.934, 6.101, 19.051], [7.212, 5.307, 20.564], [0.015, 2.604, 20.073], [7.026, 2.932, 17.135], [5.348, 7.935, 23.913], [1.847, 2.686, 23.915], [0.096, 9.231, 24.29], [5.383, 8.795, 20.303], [1.966, 2.562, 18.189], [3.392, 9.484, 16.424], [8.847, 1.21, 22.525], [8.863, 8.812, 20.28], [5.345, 9.184, 22.328], [8.503, 0.485, 15.741], [4.979, 5.355, 16.073], [5.348, 6.461, 22.522], [7.114, 7.74, 20.923], [7.095, 9.232, 24.287], [8.448, 7.009, 19.215], [7.097, 3.983, 24.289], [3.627, 10.296, 20.663], [0.094, 3.982, 24.286], [0.097, 5.35, 22.812], [8.848, 7.935, 23.916], [8.848, 6.462, 22.525], [7.343, 2.649, 20.115], [5.289, 3.276, 20.254], [7.163, 6.659, 19.945], [3.342, 2.47, 20.298], [10.423, 8.43, 16.2], [3.782, 8.849, 17.55], [8.987, 6.852, 14.291], [2.916, 2.104, 14.563], [0.892, 8.754, 15.188], [1.739, 3.238, 16.937], [3.312, 7.556, 17.703], [4.395, 0.762, 13.998], [0.072, 5.159, 20.658], [4.616, 9.509, 18.416], [0.292, 7.852, 19.887], [9.21, 4.602, 11.392], [0.505, 3.631, 16.601], [1.804, 10.32, 18.7], [7.277, 1.012, 18.679], [1.6, 0.799, 15.068], [9.82, 10.591, 13.983], [5.158, 10.408, 15.851], [6.872, 10.524, 16.904], [7.953, 6.11, 14.836], [9.884, 2.069, 13.1], [6.718, 6.391, 14.331], [2.588, 7.591, 15.749], [6.685, 9.805, 10.4], [4.482, 7.694, 15.012], [0.036, 0.894, 18.926], [6.85, 0.689, 14.427], [9.25, 4.607, 18.396]]}, "run_times": ["melt and quench of 2 cells with the learned potential PET-MAD, 64 runs (174 atoms): 3,039 to 5,379 s each on 4 vCPUs (AMD EPYC).", "r²SCAN relaxation, 127 runs (174 atoms): 98 to 826 s each on 16 vCPUs (AMD EPYC, Intel Xeon).", "HSE06 single point, 4 runs (174 atoms): 584 to 919 s each on 16 vCPUs (AMD EPYC, Intel Xeon)."]}